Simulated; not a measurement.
{"formula": "Au7In2SnBi2", "space_group": "C2/m", "property": "electric field gradients and quadrupole couplings", "method": {"name": "r²SCAN", "program": "dft", "known_error": "These runs use's own PAW data, which differ from the ground state's."}, "notes": ["Spin–orbit coupling is left out, which can move the gradients at and beside Au, In, Sn and Bi. In our tests it moved some heavy elements' by next to nothing, and Bi's in Bi₂Se₃ by over half."], "caution": "Some of these results are doubtful; see the notes after them.", "values": {"sites": {"Au1": {"Vzz_1e21_V_per_m2": -5.16, "asymmetry": 0.6, "isotope": "197Au", "quadrupole_coupling_size_MHz": 68.3, "highest_NQR_line_MHz": 36.1}, "Au2": {"Vzz_1e21_V_per_m2": -10.5, "asymmetry": 0.33, "isotope": "197Au", "quadrupole_coupling_size_MHz": 139, "highest_NQR_line_MHz": 70.6}, "Au3": {"Vzz_1e21_V_per_m2": -6.01, "asymmetry": 0.59, "isotope": "197Au", "quadrupole_coupling_size_MHz": 79.5, "highest_NQR_line_MHz": 42.0}, "In": {"Vzz_1e21_V_per_m2": -15.0, "asymmetry": 0.22, "isotope": "115In", "quadrupole_coupling_size_MHz": 279, "highest_NQR_line_MHz": 46.4}, "Sn": {"Vzz_1e21_V_per_m2": 7.16, "asymmetry": 0.84}, "Bi": {"Vzz_1e21_V_per_m2": 14.6, "asymmetry": 0.21, "Vzz_axis": "at 84° to its shortest bond (to Au)", "isotope": "209Bi", "quadrupole_coupling_size_MHz": 149, "highest_NQR_line_MHz": 24.7}}}, "structure": {"cell": {"a": 6.016, "b": 5.858, "c": 15.856, "beta": 94.78}, "sites": [["Au", "2a", 0, 0, 0], ["Au", "4i", 0.1182, 0, 0.424], ["Au", "8j", 0.2109, 0.2489, 0.8609], ["In", "4i", 0.0668, 0, 0.2549], ["Sn", "2b", 0, 0.5, 0], ["Bi", "4i", 0.3846, 0, 0.5875]], "relaxed_in": "r²SCAN", "starting_structure": "a calculated one from the Alexandria database"}, "ground_state": {"method": "r²SCAN", "program": "dft", "energy_above_hull_meV_per_atom": 106, "magnetic_order": "none"}, "notes_on_the_results": {"notes": ["The gradients are for atoms at rest. Vzz is the tensor's principal value of largest size. A coupling is the size of eQVzz/h, for the isotope's tabulated quadrupole moment Q (Stone, IAEA, INDC(NDS)-0833, 2021, and for Bi arXiv:2503.19488). A site's number counts its element's sites in the structure's order.", "At Bi, a coarser mesh of k-points changes the gradient by 8%.", "By Löwdin's projections in the DFT code, Bi's p orbital along the axis of Vzz holds 1.01 electrons, and the two across it 1.08 each on average. These counts move charge from anions to cations, so they compare only between sites with like neighbours, and to about 0.03 electron. In our tests an imbalance of under 0.2 electron followed the gradient poorly.", "The gradient at Au1, Au2 and Au3 is less sure than the known error says. Those of linear gold(I) were 11 to 38% too small, and those of square-planar gold(III) up to 1.9 mm/s off, most of all where the measured one is near zero.", "At Au1, Au2, Au3, In and Sn, a coarser mesh of k-points may change the gradient by up to a quarter, or by 0.04 × 10²¹ V/m² where it is small.", "Where the asymmetry is near 1, Vzz's sign and axis say little."]}, "run_times": {"this_property": ["r²SCAN single point with electric field gradients (12 atoms, 726 k-points): 1.8 min on 16 vCPUs (Intel Xeon).", "r²SCAN single point with electric field gradients on a coarser k-mesh as a check (12 atoms, 384 k-points): 2.1 min on 4 vCPUs (Intel Xeon).", "r²SCAN single point (12 atoms, 392 k-points): 25 s on 16 vCPUs (Intel Xeon).", "Together these used 43 vCPU-minutes."]}}